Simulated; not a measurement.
{"formula": "Li3CuO2", "space_group": "Ibam", "property": "orbital make-up of the electronic states", "method": {"name": "r²SCAN, with Löwdin's projections of the states", "program": "our DFT code", "known_error": "In our tests on 61 crystals, our DFT code and VASP agreed within 0.05 eV on a centre and 1 point on a share nine times in ten, but another choice of orbitals often changes a share by 10 to 60% of itself, and typically moves a centre by 0.1 eV, or by 0.3 for an early metal's d and 0.7 for a metal's p."}, "notes": ["Our DFT code projects the states on free atoms' orbitals, made orthogonal by Löwdin's method, and our own script averages over energy, so counts and shares are approximate.", "A shell's centre is the mean energy of the middle 80% of its filled states, over all its element's atoms, and its marks are the means around their 10% and 90% points. Its count includes its share of the bonds, so a formally empty shell has one too.", "What a shell has below the lowest energy that is counted, as in the 2s bands of N, O and F, is left out, so its count can be short.", "Energies are from the valence-band top, and states are counted down to −12 eV. A shell may have gaps between its marks, so its centre is a mean and needn't be a level. Weight in a distant band can pull a mark far out, and the centre too.", "The shares of the highest filled and the lowest empty state are means over any states that are degenerate with them. Those within 0.3 eV can differ, since a flatter band nearby can outweigh that state.", "The remaining notes are on the crystal's structure and ground state.", "r²SCAN binds monovalent Cu in oxides too weakly against divalent Cu and the metal, by about 0.1 eV for each Cu atom in our test against measurement. So it makes Cu₂O unstable against CuO and Cu, though the real one is stable.", "r²SCAN puts Cu's and Ag's filled d levels too high, so such a compound's gap is typically 0.8 to 1.5 eV too narrow, and can close."], "caution": "Some of these results are doubtful; see the notes after them.", "values": {"filled_shells": {"Cu 3d": {"electrons_per_atom": 9.6, "centre_eV": -2.59, "lower_mark_eV": -4.8, "upper_mark_eV": -1.4}, "O 2p": {"electrons_per_atom": 5.4, "centre_eV": -4.2, "lower_mark_eV": -5.7, "upper_mark_eV": -1.8}}, "shares_within_0.3_eV_of_the_valence_band_top_percent": {"Cu 3d": 70, "O 2p": 20, "the rest": 10}, "shares_within_0.3_eV_of_the_conduction_band_bottom_percent": {"Cu 3d": 16, "O 2p": 12, "the rest": 73}, "shares_of_the_highest_filled_state_percent": {"Cu 3d": 67, "O 2p": 26, "the rest": 7}, "shares_of_the_lowest_empty_state_percent": {"Cu 3d": 17, "O 2p": 9, "the rest": 75}}, "structure": {"cell": {"a": 4.685, "b": 9.33, "c": 5.008}, "sites": [["Li", "4a", 0, 0, 0.25], ["Li", "8g", 0, 0.2568, 0.25], ["Cu", "4d", 0.5, 0, 0], ["O", "8j", 0.2173, 0.1384, 0]], "relaxed_in": "r²SCAN", "starting_structure": "a calculated one from the Alexandria database"}, "ground_state": {"method": "r²SCAN", "program": "our DFT code", "energy_above_hull_meV_per_atom": 22, "magnetic_order": "none"}, "notes_on_the_results": {"notes": ["The rest of the states lies in shells that aren't named, such as most elements' outer s, or in no orbital, as between the atoms. At the conduction-band bottom it is so large that the named shells are a poor description. Most metals' empty p shells aren't projected on, so their neighbours' counts and shares take in part of that weight."]}, "run_times": {"this_property": ["Our DFT code, r²SCAN single point with density of states (12 atoms, 6×6×6 k-mesh, 13×13×13 k-mesh for the density of states): 17 s on 16 vCPUs (Intel Xeon)."]}}